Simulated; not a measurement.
{"material": "amorphous SiO₂/largely crystalline HfO₂ with an oxide layer of 75% Al and 25% Li", "family": "dipole layers between amorphous silica and largely crystalline hafnia", "design": {"dopant": "Al", "codopant": "Li", "share": 25}, "added_cations_1e14_per_cm2": {"Al": 5.44, "Li": 1.81}, "method": "Learned potentials made this structure. NEP89 quenched the two films, and PET-MAD relaxed them, and then, with every mass set to 25 u, melted the middle of the stack at 5000 K, held it at 3200 K for 4.5 ps, cooled it to 1400 K in 9 ps and then to 100 K, and relaxed it. r²SCAN at 500 eV (PAW, Γ point, dipole correction) then relaxed it for up to 12 steps, towards 0.12 eV/Å. Atoms tagged 0 stayed where the potentials put them, and those tagged 2 moved as one body. The undoped stacks' and crystalline oxides' values were calculated beforehand in the DFT code, with the same PAW files. A threshold shift is the vacuum step of a blank, which is the same stack with a layer of HfO₂, less this stack's.", "check_against_measurements": "This method missed its check: for six elements, differences between mean shifts were 0.32 V off, where 0.25 was allowed and predicting no change gives 0.44. That supports a large change's direction, and not its size. The other quantities are unchecked. Measured with Al alone, in other stacks: +40 mV for each 10¹⁴/cm² (Suarez-Segovia et al., IEEE Electron Device Letters), and +0.12 V for 0.56 nm of its oxide (Zheng et al., IEEE Transactions on Electron Devices, 2022). No measured shift was compared for Li.", "limits": "There is no silicon channel, gate metal or fixed charge, and the layer was put at the interface by hand. The potentials have no explicit long-range electrostatics. PET-MAD's energies favour large dipoles more than r²SCAN's do, so it probably exaggerates differences between layers. The slab's free faces can set its gap. The melt's height is fixed by an assumed volume for each oxide, which the added thickness mostly repeats.", "note": "This is one small glass. Its step scatters from glass to glass by 0.6 to 1.2 V, depending on the layer, so only the mean of many is a prediction. A state's shares are as the DFT code divides it among the atoms, and another division would give other shares.", "zero_of_the_shifts": "The blank only adds HfO₂ to HfO₂, which should shift nothing, yet its vacuum step lies 0.26 ± 0.05 V from that of the stack with no layer, for an unknown cause. So the zero of these shifts is unsure by about that much, and those from the blank were mostly more negative than the measured ones.", "threshold_shift_of_all_cells_V": {"mean": -0.305, "standard_error": 0.081, "cells": 128, "mean_from_the_stack_with_no_layer": -0.041}, "r2SCAN": {"vacuum_step_hafnia_less_silica_eV": -0.154, "slab_gap_eV": 3.649, "highest_filled_state_shares": {"O": 0.94, "Si": 0.0, "Hf": 0.04, "Li": 0.0, "Al": 0.02}, "lowest_empty_state_shares": {"O": 0.63, "Si": 0.34, "Hf": 0.0, "Li": 0.01, "Al": 0.01}, "threshold_shift_V": -1.435, "largest_force_left_eV_per_angstrom": 0.082, "dopants": {"Al": {"effective_coordination_number": 3.82, "oxygen_bond_angstrom": 1.757, "share_of_its_oxygens_on_Si": 0.32, "share_of_its_oxygens_on_Hf": 0.63}, "Li": {"effective_coordination_number": 3.06, "oxygen_bond_angstrom": 2.064, "share_of_its_oxygens_on_Si": 0.43, "share_of_its_oxygens_on_Hf": 0.57}}, "Si_O_Si_bridges": 42, "oxygens_on_one_Si": 11, "O_O_bonds": 0}, "structure_from_the_learned_potentials": {"cell_angstrom": [10.5, 10.5, 28.0], "elements": "O Si O O Si O O O O O O O Si Si O O Si Si O O Si O O O O O O Si Si O Si Si O Si Si Si O Si O O O Si Si O O O O O Si Si O O Si Si O O O O O O Si O O O O Si O O O O Si O O O O Hf O O Hf O O O O O O O Hf O O O O O O Hf O O O O Hf O O O Hf Hf O O Hf Hf O O O O O O O O Hf O Hf O Hf Hf O Hf O Hf O Hf O Hf Hf O Hf O O Hf O Hf Hf O O Hf O Hf Li O O Al Li Al O Al Al O Al O O O O O Al O", "tags": "111010100010011100000100100111111011000101011111000100100001010010110010122222112211112221212122112212111122211111121222122221212111212122211211111111111111111111", "positions_angstrom": [[2.399, 5.397, 9.902], [1.784, 5.239, 13.606], [8.041, 2.431, 11.35], [10.174, 3.996, 5.118], [6.783, 3.678, 15.077], [6.128, 1.006, 5.596], [5.622, 1.542, 10.046], [4.032, 7.667, 8.219], [0.287, 7.834, 7.434], [8.171, 8.088, 7.784], [5.509, 4.742, 15.282], [9.475, 1.37, 5.509], [5.433, 10.312, 6.49], [2.866, 4.028, 9.276], [10.096, 8.696, 9.718], [9.534, 0.198, 11.401], [9.619, 8.668, 8.184], [2.504, 10.096, 6.752], [2.319, 4.42, 5.497], [2.261, 8.677, 5.95], [0.765, 8.012, 5.89], [6.829, 7.061, 9.807], [1.303, 0.606, 6.379], [10.314, 9.224, 5.279], [8.862, 8.199, 11.878], [5.412, 8.695, 6.173], [7.575, 3.194, 5.42], [9.629, 4.371, 14.006], [5.283, 0.306, 11.051], [6.433, 7.236, 12.421], [6.338, 6.26, 11.138], [8.179, 0.89, 10.955], [9.711, 4.045, 9.819], [4.936, 7.294, 6.915], [3.12, 6.398, 10.988], [8.636, 3.943, 11.108], [6.409, 2.52, 7.722], [6.594, 1.3, 8.784], [6.242, 6.45, 7.362], [2.711, 2.708, 10.022], [8.523, 5.543, 8.342], [10.018, 9.108, 11.29], [10.264, 0.127, 6.163], [8.044, 0.913, 9.343], [9.532, 4.161, 12.397], [4.708, 5.938, 10.993], [7.308, 4.924, 11.118], [4.575, 0.83, 12.344], [9.132, 2.937, 5.827], [0.816, 5.0, 5.75], [6.099, 10.469, 7.973], [2.807, 7.882, 10.421], [6.217, 2.586, 6.097], [9.75, 4.507, 8.216], [0.228, 5.599, 14.011], [9.269, 3.171, 7.431], [0.504, 5.069, 7.348], [4.152, 6.164, 6.039], [0.719, 6.55, 5.186], [4.568, 9.65, 10.169], [3.755, 4.588, 6.269], [9.11, 9.318, 17.231], [2.544, 9.824, 8.344], [3.454, 4.271, 7.833], [0.823, 9.058, 12.203], [7.463, 6.754, 8.355], [6.972, 3.228, 16.653], [6.907, 10.329, 11.539], [3.888, 0.28, 6.349], [4.923, 3.544, 5.771], [3.478, 8.809, 9.272], [9.679, 10.195, 7.626], [1.518, 1.98, 17.027], [2.818, 2.482, 20.862], [0.092, 2.473, 21.057], [4.222, 7.723, 21.352], [2.85, 0.724, 22.813], [8.101, 0.725, 22.813], [1.608, 2.27, 15.016], [6.284, 2.52, 14.097], [0.086, 5.97, 21.061], [8.095, 4.224, 22.828], [1.567, 7.456, 18.504], [6.587, 9.219, 17.015], [4.0, 4.252, 19.238], [6.646, 6.098, 17.29], [9.468, 4.22, 21.352], [2.846, 4.222, 22.822], [0.411, 0.718, 22.872], [2.712, 5.64, 14.852], [2.809, 5.967, 20.865], [5.091, 7.54, 15.362], [8.059, 5.968, 20.867], [10.442, 7.858, 17.374], [8.068, 2.484, 20.866], [0.092, 9.468, 21.053], [6.746, 0.852, 18.804], [4.013, 7.686, 19.227], [1.559, 2.472, 22.444], [8.098, 7.721, 22.817], [3.857, 9.102, 17.054], [5.657, 7.728, 22.882], [5.429, 7.715, 17.647], [10.063, 0.739, 17.005], [4.166, 2.833, 17.145], [9.29, 0.707, 19.094], [4.222, 4.224, 21.352], [6.81, 2.476, 22.449], [5.338, 9.472, 21.06], [8.067, 4.582, 14.534], [5.508, 10.469, 14.949], [9.644, 5.878, 17.338], [9.283, 7.682, 19.223], [6.76, 4.162, 19.046], [9.571, 2.708, 17.482], [0.407, 7.721, 22.877], [8.022, 6.048, 18.795], [5.662, 0.724, 22.874], [9.474, 7.719, 21.349], [5.654, 4.224, 22.881], [7.77, 9.624, 18.752], [4.227, 0.726, 21.348], [2.846, 7.721, 22.819], [6.806, 5.973, 22.452], [5.343, 2.477, 21.059], [7.887, 2.448, 18.679], [5.335, 5.976, 21.066], [2.695, 9.39, 18.654], [2.816, 9.471, 20.864], [2.738, 5.904, 18.804], [1.143, 9.229, 14.167], [8.338, 0.82, 16.016], [1.558, 9.468, 22.444], [1.018, 9.824, 17.737], [8.068, 9.471, 20.865], [2.842, 2.527, 18.488], [0.404, 4.22, 22.878], [9.478, 0.72, 21.347], [6.808, 9.473, 22.446], [3.472, 0.707, 19.119], [0.453, 7.992, 15.475], [1.554, 5.968, 22.448], [9.255, 4.332, 19.312], [5.447, 4.299, 17.558], [6.878, 7.133, 14.696], [1.932, 3.652, 13.313], [2.352, 6.168, 12.369], [7.416, 8.689, 12.616], [2.59, 2.562, 11.908], [4.343, 9.187, 15.342], [10.291, 3.207, 14.877], [4.268, 5.987, 15.401], [7.194, 10.091, 15.562], [3.365, 1.735, 14.505], [10.281, 4.275, 17.877], [0.621, 0.503, 14.975], [7.584, 8.942, 14.293], [6.752, 7.813, 19.151], [4.054, 5.949, 17.214], [3.026, 9.147, 14.259], [4.963, 1.366, 14.004], [1.495, 4.366, 18.322]]}, "structure_after_r2SCAN": {"cell_angstrom": [10.5, 10.5, 28.0], "elements": "O Si O O Si O O O O O O O Si Si O O Si Si O O Si O O O O O O Si Si O Si Si O Si Si Si O Si O O O Si Si O O O O O Si Si O O Si Si O O O O O O Si O O O O Si O O O O Si O O O O Hf O O Hf O O O O O O O Hf O O O O O O Hf O O O O Hf O O O Hf Hf O O Hf Hf O O O O O O O O Hf O Hf O Hf Hf O Hf O Hf O Hf O Hf Hf O Hf O O Hf O Hf Hf O O Hf O Hf Li O O Al Li Al O Al Al O Al O O O O O Al O", "tags": "111010100010011100000100100111111011000101011111000100100001010010110010122222112211112221212122112212111122211111121222122221212111212122211211111111111111111111", "positions_angstrom": [[2.403, 5.427, 9.875], [1.816, 5.398, 13.585], [8.064, 2.442, 11.352], [10.174, 3.996, 5.118], [6.814, 3.899, 15.02], [6.128, 1.006, 5.596], [5.634, 1.566, 10.03], [4.032, 7.667, 8.219], [0.287, 7.834, 7.434], [8.171, 8.088, 7.784], [5.561, 4.991, 15.211], [9.475, 1.37, 5.509], [5.433, 10.312, 6.49], [3.017, 4.07, 9.345], [10.087, 8.692, 9.716], [9.517, 0.186, 11.402], [9.619, 8.668, 8.184], [2.504, 10.096, 6.752], [2.319, 4.42, 5.497], [2.261, 8.677, 5.95], [0.765, 8.012, 5.89], [6.83, 7.069, 9.797], [1.303, 0.606, 6.379], [10.314, 9.224, 5.279], [8.827, 8.189, 11.856], [5.412, 8.695, 6.173], [7.575, 3.194, 5.42], [9.67, 4.531, 13.977], [5.29, 0.354, 11.052], [6.382, 7.249, 12.388], [6.328, 6.263, 11.119], [8.175, 0.897, 10.961], [9.706, 4.046, 9.814], [4.936, 7.294, 6.915], [3.127, 6.439, 10.948], [8.638, 3.959, 11.109], [6.409, 2.52, 7.722], [6.594, 1.3, 8.784], [6.242, 6.45, 7.362], [3.073, 2.807, 10.196], [8.523, 5.543, 8.342], [9.994, 9.098, 11.29], [10.264, 0.127, 6.163], [8.042, 0.916, 9.345], [9.532, 4.221, 12.39], [4.705, 5.932, 10.92], [7.294, 4.924, 11.1], [4.606, 0.987, 12.313], [9.132, 2.937, 5.827], [0.816, 5.0, 5.75], [6.099, 10.469, 7.973], [2.806, 7.92, 10.397], [6.217, 2.586, 6.097], [9.75, 4.507, 8.216], [0.25, 5.771, 13.919], [9.269, 3.171, 7.431], [0.504, 5.069, 7.348], [4.152, 6.164, 6.039], [0.719, 6.55, 5.186], [4.565, 9.69, 10.18], [3.755, 4.588, 6.269], [9.139, 9.584, 17.13], [2.544, 9.824, 8.344], [3.454, 4.271, 7.833], [0.81, 9.057, 12.184], [7.463, 6.754, 8.355], [6.979, 3.44, 16.588], [6.891, 10.362, 11.546], [3.888, 0.28, 6.349], [4.923, 3.544, 5.771], [3.496, 8.833, 9.268], [9.679, 10.195, 7.626], [1.564, 2.218, 16.955], [2.849, 2.76, 20.78], [0.123, 2.751, 20.974], [4.253, 8.001, 21.27], [2.881, 1.003, 22.73], [8.133, 1.003, 22.731], [1.696, 2.471, 14.952], [6.321, 2.764, 14.009], [0.117, 6.248, 20.979], [8.127, 4.502, 22.745], [1.609, 7.727, 18.433], [6.627, 9.47, 16.955], [4.04, 4.522, 19.151], [6.714, 6.378, 17.162], [9.5, 4.498, 21.27], [2.877, 4.5, 22.74], [0.442, 0.996, 22.789], [2.734, 5.818, 14.836], [2.84, 6.246, 20.782], [5.129, 7.765, 15.302], [8.09, 6.246, 20.784], [10.49, 8.137, 17.316], [8.1, 2.762, 20.784], [0.124, 9.746, 20.971], [6.799, 1.116, 18.708], [4.043, 7.959, 19.143], [1.591, 2.751, 22.362], [8.13, 7.999, 22.735], [3.894, 9.372, 16.958], [5.688, 8.006, 22.8], [5.457, 7.976, 17.585], [10.097, 1.007, 16.884], [4.189, 3.101, 17.053], [9.323, 0.971, 19.0], [4.253, 4.502, 21.269], [6.842, 2.754, 22.367], [5.369, 9.75, 20.978], [8.124, 4.785, 14.517], [5.614, 10.648, 14.85], [9.682, 6.15, 17.258], [9.319, 7.967, 19.135], [6.804, 4.456, 18.962], [9.592, 2.965, 17.41], [0.438, 7.999, 22.794], [8.061, 6.317, 18.708], [5.693, 1.002, 22.792], [9.505, 7.997, 21.267], [5.686, 4.502, 22.798], [7.816, 9.884, 18.679], [4.259, 1.004, 21.266], [2.878, 7.999, 22.737], [6.837, 6.251, 22.37], [5.374, 2.755, 20.977], [7.928, 2.716, 18.622], [5.366, 6.254, 20.983], [2.734, 9.662, 18.564], [2.847, 9.749, 20.781], [2.767, 6.169, 18.728], [1.216, 9.417, 14.104], [8.424, 1.033, 15.804], [1.59, 9.746, 22.362], [1.048, 10.086, 17.657], [8.099, 9.749, 20.782], [2.878, 2.796, 18.407], [0.436, 4.498, 22.796], [9.51, 0.998, 21.264], [6.84, 9.751, 22.364], [3.496, 0.98, 19.029], [0.574, 8.197, 15.43], [1.586, 6.246, 22.366], [9.306, 4.607, 19.224], [5.478, 4.559, 17.488], [7.037, 7.191, 15.044], [1.995, 3.822, 13.284], [2.396, 6.295, 12.348], [7.406, 8.644, 12.658], [3.073, 2.59, 12.151], [4.406, 9.405, 15.253], [10.373, 3.413, 14.878], [4.3, 6.22, 15.332], [7.293, 10.248, 15.488], [3.459, 1.961, 14.381], [10.314, 4.539, 17.777], [0.717, 0.71, 14.878], [7.637, 8.979, 14.311], [6.783, 8.056, 19.081], [4.1, 6.206, 17.143], [3.103, 9.377, 14.152], [5.064, 1.552, 13.956], [1.528, 4.635, 18.228]]}, "run_times": ["melt and quench of 2 cells with the learned potential PET-MAD, 64 runs (162 atoms): 2,732 to 5,122 s each on 4 vCPUs (AMD EPYC, Intel Xeon).", "r²SCAN relaxation, 128 runs (162 atoms): 128 to 1,038 s each on 16 vCPUs (AMD EPYC, Intel Xeon).", "HSE06 single point, 4 runs (162 atoms): 562 to 957 s each on 16 vCPUs (AMD EPYC, Intel Xeon)."]}